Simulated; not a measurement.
{"formula": "LiBaCoF6", "space_group": "P2_1/c", "property": "electric field gradients and quadrupole couplings", "method": {"name": "r²SCAN+U (U = 2.3 eV on Co)", "program": "dft", "known_error": "In our tests on 74 crystals, none a known magnet or with a U, 83 quadrupole couplings lay typically 10% from the measured ones, but small ones can be far off, and in four salts with nearly degenerate d orbitals Fe's Mössbauer splittings were mostly 1.6 to 3 times too large."}, "notes": ["The gradients are for atoms at rest. Vzz is the tensor's principal value of largest size. A coupling is the size of eQVzz/h, for the isotope's tabulated quadrupole moment Q (Stone, IAEA, INDC(NDS)-0833, 2021). A site's number counts its element's sites in the structure's order.", "The gradients are those of the magnetic state, whose order, uneven filling of the orbitals or slight distortion can give a site a gradient or an asymmetry that the structure's symmetry forbids. Where it makes a site's atoms differ, the largest is given. An NQR line leaves out the hyperfine field of that order, which would split it.", "The remaining notes are on the crystal's structure and ground state.", "In our tests on five chlorides and bromides, the gap in r²SCAN with a U was up to 1.5 eV too narrow. We have tested no fluoride, whose gap may be several eV too narrow.", "r²SCAN+U can choose the wrong magnetic order, or give one to a crystal that really has none."], "caution": "The crystal's structure or ground state is in some doubt; see the notes after the results.", "structure": {"cell": {"a": 5.543, "b": 10.188, "c": 8.36, "beta": 91.28}, "sites": [["Li", "4e", 0.2324, 0.0772, 0.1944], ["Ba", "4e", 0.3126, 0.6996, -0.005], ["Co", "4e", 0.2242, 0.08, 0.768], ["F", "4e", 0.1037, 0.6309, 0.6863], ["F", "4e", 0.1075, 0.6007, 0.2852], ["F", "4e", 0.1423, 0.0999, 0.5519], ["F", "4e", 0.3234, 0.0909, 0.979], ["F", "4e", 0.3785, 0.2457, 0.2494], ["F", "4e", 0.4819, 0.5023, 0.8156]], "relaxed_in": "r²SCAN+U (U = 2.3 eV on Co)", "starting_structure": "a measured one from the Crystallography Open Database"}, "values": {"sites": {"Li": {"Vzz_1e21_V_per_m2": -0.082, "asymmetry": 0.61, "isotope": "7Li", "quadrupole_coupling_size_MHz": 0.08, "highest_NQR_line_MHz": 0.042}, "Ba": {"Vzz_1e21_V_per_m2": -7.12, "asymmetry": 0.53, "isotope": "137Ba", "quadrupole_coupling_size_MHz": 40.6, "highest_NQR_line_MHz": 21.3}, "Co": {"Vzz_1e21_V_per_m2": 18.8, "asymmetry": 0.11, "Vzz_axis": "towards a neighbouring F", "isotope": "59Co", "quadrupole_coupling_size_MHz": 191, "highest_NQR_line_MHz": 40.8}, "F1": {"Vzz_1e21_V_per_m2": 7.08, "asymmetry": 0.29}, "F2": {"Vzz_1e21_V_per_m2": 5.99, "asymmetry": 0.23}, "F3": {"Vzz_1e21_V_per_m2": 7.75, "asymmetry": 0.06}, "F4": {"Vzz_1e21_V_per_m2": 8.01, "asymmetry": 0.23}, "F5": {"Vzz_1e21_V_per_m2": 6.3, "asymmetry": 0.12}, "F6": {"Vzz_1e21_V_per_m2": 6.72, "asymmetry": 0.31}}}, "ground_state": {"method": "r²SCAN+U", "program": "dft", "energy_above_hull_meV_per_atom": 2, "magnetic_order": "antiferromagnetic"}, "notes_on_the_results": {"notes": ["Among the atoms of Co, Vzz lies along 2 different directions.", "By Löwdin's projections, Co's d orbitals hold 6.71 electrons, and dxy + dx²−y² − (dxz + dyz)/2 − dz² is +0.76, with z along the axis of Vzz. These counts move charge from anions to cations, so they compare only between sites with like neighbours, and to about 0.03 electron. A positive imbalance makes Vzz more positive, but uneven p orbitals, which aren't counted, often outweigh it.", "The remaining notes are on the crystal's structure and ground state.", "The electrons with a U may settle in several states, and this is the lowest that a search found in this cell."]}, "run_times": {"this_property": ["r²SCAN+U single point with electric field gradients (36 atoms, 84 k-points, spin-polarised): 2.0 min on 16 vCPUs (Intel Xeon).", "r²SCAN+U single point (36 atoms, 84 k-points, spin-polarised): 4.1 min on 16 vCPUs (Intel Xeon).", "Together these used 98 vCPU-minutes."]}}